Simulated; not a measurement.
{"formula": "PbCuIrO5", "space_group": "C2/c", "property": "band gap", "method": {"name": "HSE06, without phonons or spin–orbit coupling", "program": "dft", "known_error": "In our tests HSE06 left no gap in two magnets that are measured to have one of about 1 eV or more."}, "notes": ["The calculation keeps the crystal's symmetry, so it could miss a gap that needs orbitals or charges to order, or atoms to pair.", "Spin–orbit coupling, which is left out, can open a gap in a partly filled 4d or 5d shell.", "An atomic sphere holds only a third to three quarters of a 4d or 5d ion's spin.", "The remaining notes are on the crystal's structure and ground state.", "r²SCAN binds monovalent Cu in oxides too weakly against divalent Cu and the metal, by about 0.1 eV for each Cu atom in our test against measurement. So it makes Cu₂O unstable against CuO and Cu, though the real one is stable.", "Without a U, r²SCAN can turn an insulating oxide or halide with moments into a metal.", "The magnetic orders were compared without spin–orbit coupling, which is strong on Ir, and can change which is lowest.", "r²SCAN can give a metal moments that are too large, or that the real one lacks, and can choose the wrong order."], "caution": "The crystal's structure or ground state is in some doubt; see the notes after the results.", "values": {"band_gap_eV": 0.0, "sizes_of_the_largest_moments_within_atomic_spheres_μB": {"Cu": 0.7, "Ir": 0.69}}, "structure": {"cell": {"a": 7.057, "b": 9.291, "c": 7.23, "beta": 118.26}, "sites": [["Pb", "4e", 0, 0.3262, 0.25], ["Cu", "4e", 0, 0.6893, 0.25], ["Ir", "4a", 0, 0, 0], ["O", "4e", 0, 0.0732, 0.25], ["O", "8f", 0.1012, 0.1978, 0.5984], ["O", "8f", 0.207, 0.4541, 0.8965]], "relaxed_in": "r²SCAN", "starting_structure": "a calculated one from the Alexandria database"}, "ground_state": {"method": "r²SCAN", "program": "dft", "energy_above_hull_meV_per_atom": 80, "band_gap_eV": 0.0, "band_gap_with_spin_orbit_eV": 0.0, "magnetic_order": "antiferromagnetic", "kind_of_order_is_decided_in_this_method": false}, "notes_on_the_results": {"notes": ["The bands touch, cross or nearly do, so any gap is under 0.05 eV.", "The band edges aren't followed once the gap has closed, so how far the bands overlap or have crossed is unknown.", "The remaining notes are on the crystal's structure and ground state.", "Started from a learned potential's guess instead, DFT relaxes the crystal into another form, with space group P-1 and 12.20 Å³ per atom, which is 19 meV per atom lower, and which the energy above the hull doesn't count."]}, "run_times": {"this_property": ["HSE06 single point with band energies, 2 runs (32 atoms, 48 k-points, bands at 11 k-points, spin-polarised): 4.9 to 7.9 min each on 32 vCPUs (Intel Xeon).", "PBEsol+U single point, 5 runs (32 atoms, 6 k-points, spin-polarised): 12 to 16 s each on 4 vCPUs (Intel Xeon), summing to 73 s.", "PBEsol+U search for the lowest filling of the orbitals (32 atoms, 6 k-points, spin-polarised, light settings): 2.5 min on 4 vCPUs (Intel Xeon).", "Together these used 7.1 vCPU-hours."]}}